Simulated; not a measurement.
{"formula": "Al8SbAs7", "space_group": "F-43m", "property": "a dopant's or impurity's charge states, levels and formation energy", "of": {"defect": "O on Sb's site"}, "series": ["Guests on Sb's site in Al8SbAs7 (F-43m)", "O on Sb's site in different crystals"], "results": {"r²SCAN": {"method": {"name": "r²SCAN supercell at one k-point, searched from several starting structures in PBEsol, corrected for its size, and set against HSE06's band edges, with the energies of the states that are stable or nearly so from a larger supercell of 128 atoms at four k-points", "program": "VASP 6.6.1 for the supercells and the alignment of the band edges, and our DFT code for the host's permittivities, gap in HSE06 and competing phases, with our own scripts for the search, the relaxations and the size correction", "known_error": "As it's run here, 16 levels of single donors were 0.12 eV from measured ones on average, or 39% of their mean depth. It gave no value for 4 more, which may be the harder ones. The tests of the method as it's run here weren't blind: the calculation, and our rules for which values count, were refined after results on those cases had been seen, though nothing was fitted to them. With earlier builds and no larger supercell, a blind test missed our pass mark on 20 donors, whose depths were 0.15 eV from measured ones on average (75% of the mean depth). Formation energies were checked only for 8 interstitial 3d metals in Si, and were 0.43 eV (16%) from measured ones on average, and mostly too low.", "formation_energies": "They are VASP's, all raised by 0.13 eV, which is our DFT code's difference from it on single points at a charge of +1, each with its own elements. That is because VASP's PAW files here are lighter."}, "values": {"host_band_gap_in_HSE06_eV": 1.65, "stable_charges": null, "transition_levels": [{"charges": "+1/0", "above_valence_band_eV": null, "below_conduction_band_eV": null}, {"charges": "0/-1", "above_valence_band_eV": null, "below_conduction_band_eV": null}], "formation_energy_with_fermi_level_at_valence_band_top_eV": {"+1": 1.47, "0": null, "-1": 3.92}, "formation_energy_with_fermi_level_in_mid_gap_eV": null, "growth_for_these_energies": {"favours_the_defect": "most", "chemical_potentials_from_elements_at_0_K_eV": {"O": -5.51, "Sb": -0.54}, "in_equilibrium_with": ["the phases into which the crystal would decompose, in its place", "elemental Al", "solid AlSb from the Materials Project", "solid Al₂O₃ from the Materials Project"]}, "unpaired_electrons": {"+1": 0, "0": 1, "-1": 0}}, "bader_charges": {"method": "Bader's partition of r²SCAN's density in our DFT code, on VASP's structures and spins, in units of e. They are usually much smaller than formal charges.", "by_the_cell's_charge": {"+1": {"guest": -1.78, "atom_that_it_replaces": -1.97, "nearest_neighbours": [{"element": "Al", "count": 3, "mean_charge": 2.18, "in_the_perfect_crystal": 2.07}]}, "−1": {"guest": -1.82, "atom_that_it_replaces": -1.97, "nearest_neighbours": [{"element": "Al", "count": 3, "mean_charge": 2.03, "in_the_perfect_crystal": 2.07}]}}}, "second_code": {"method": "Our DFT code repeated the stable states in r²SCAN as single points on VASP's structures and spins, with its own PAW files and its own energies of the elements. It then searched each for a lower electronic state, with the spin free and the atoms held. The structures, the band edges, any change in a larger supercell and any hydrogen-like estimate are taken from the first calculation, so those aren't checked. For a localised carrier only the closed shell at its structure was repeated, since its energy is taken from that.", "search_by_charge": {"+1": "It found no state more than 0.05 eV lower.", "−1": "It found no state more than 0.05 eV lower."}}}, "HSE06": {"method": {"name": "HSE06 supercell at one k-point, with the atoms relaxed from where r²SCAN left them after a search in PBEsol, and corrected for its size, with r²SCAN's changes of energy in a larger supercell of 128 atoms at four k-points", "program": "Our DFT code, after the semilocal runs in VASP 6.6.1, with our own scripts for the search, the relaxations and the size correction", "known_error": "As it's run here, 19 levels of single donors were 0.10 eV from measured ones on average, or 32% of their mean depth. It gave no value for 1 more, which may be the harder ones. The tests of the method as it's run here weren't blind: the calculation, and our rules for which values count, were refined after results on those cases had been seen, though nothing was fitted to them. With an earlier build of VASP, no larger supercell and the atoms held, a blind test missed our pass mark on 20 donors, whose depths were 0.13 eV from measured ones on average (59% of the mean depth)."}, "values": {"host_band_gap_eV": 1.66, "stable_charges": [1, 0, -1], "transition_levels": [{"charges": "+1/0", "above_valence_band_eV": 1.13, "below_conduction_band_eV": 0.53}, {"charges": "0/-1", "above_valence_band_eV": 1.26, "below_conduction_band_eV": 0.41}], "capture_of_a_carrier": {"charge_before": 0, "captures": "hole", "zero_phonon_line_eV": 1.13, "relaxation_energy_eV": 0.47, "mean_phonon_energy_meV": 32, "huang_rhys_factor": 14.6, "classical_barrier_to_nonradiative_capture_eV": 0.23, "emission_peak_if_radiative_eV": 0.66, "emission_width_at_300_K_eV": 0.39}}}, "DD-RSH-CAM": {"method": {"name": "DD-RSH-CAM supercell at one k-point, with the atoms relaxed from where r²SCAN left them after a search in PBEsol, and corrected for its size, with r²SCAN's changes of energy in a larger supercell of 128 atoms at four k-points", "program": "Our DFT code, after the semilocal runs in VASP 6.6.1, with our own scripts for the search, the relaxations and the size correction", "known_error": "As it's run here, 20 levels of single donors were 0.15 eV from measured ones on average, or 50% of their mean depth, and mostly too deep. The tests of the method as it's run here weren't blind: the calculation, and our rules for which values count, were refined after results on those cases had been seen, though nothing was fitted to them. With an earlier build of VASP, no larger supercell and the atoms held, a blind test missed our pass mark on 17 donors, whose depths were 0.19 eV from measured ones on average (79% of the mean depth)."}, "values": {"host_band_gap_eV": 1.78, "stable_charges": [1, 0, -1], "transition_levels": [{"charges": "+1/0", "above_valence_band_eV": 1.15}, {"charges": "0/-1", "above_valence_band_eV": 1.3, "below_conduction_band_eV": 0.48}], "capture_of_a_carrier": {"charge_before": 0, "captures": "hole", "zero_phonon_line_eV": 1.15, "relaxation_energy_eV": 0.46, "mean_phonon_energy_meV": 31, "huang_rhys_factor": 14.6, "classical_barrier_to_nonradiative_capture_eV": 0.26, "emission_peak_if_radiative_eV": 0.69}}}}, "formation_energy_from_the_elements_in_mid_gap": {"about": "The guest comes from its element at 0 K, and any atom that it replaces returns to its own, so no compound limits their chemical potentials. The Fermi level is in the middle of HSE06's gap, and each method has its own lowest charge there. The elements have r²SCAN's structures and magnetic orders in each method, but for weak moments and moves worth under 0.05 eV, and any change that r²SCAN found in a larger supercell is added in each. Unless it's noted otherwise, the r²SCAN and rev-vdW-DF2 values are VASP's, shifted by our DFT code's difference from it on single points in r²SCAN. The HSE06 value comes from the same code and supercells as its levels, with no dispersion forces. The rev-vdW-DF2 value comes from single points in VASP on r²SCAN's structures and spins, at each charge within 0.5 eV of the lowest in r²SCAN. HSE06's and rev-vdW-DF2's formation energies haven't been checked against measurements.", "r²SCAN": {"no_value": "It isn't settled in this method."}, "HSE06": {"program": "our DFT code", "charge": 1, "energy_eV": -2.38, "by_charge_with_fermi_level_at_valence_band_top_eV": {"+1": -3.21, "0": -2.08, "−1": -0.82}}, "rev-vdW-DF2": {"no_value": "It isn't settled in this method."}}, "explaining_quantities": {"about": "These are for the first supercell, and the charges that came out stable, except those whose energy is only an estimate. Each functional relaxes from the last one's structure, and stops once it's predicted to gain under 8 meV more (16 in r²SCAN, after its first step), so distances may be a few hundredths of an Å off its own minimum, or still the last one's. One k-point can split bonds that should be equal, by as much as 6% for a soft centre in a narrow gap, and so a splitting of that size doesn't show a real distortion. A guest's move off its site may be false too. Orbitals are Kohn–Sham ones at the supercell's one k-point, which misses the band edges, and count from that functional's own valence-band top with no correction for the cell's charge, so they aren't transition levels. The nearest atoms needn't all be bonded.", "host_band_edges_on_r²SCAN's_structure_with_the_mean_potentials_aligned": {"r²SCAN": {"valence_band_top_eV": 0.0, "conduction_band_bottom_eV": 1.37}, "HSE06": {"valence_band_top_eV": -0.25, "conduction_band_bottom_eV": 1.4}}, "host_static_permittivity_in_r²SCAN_principal_values": [10.5, 10.5, 10.5], "r²SCAN": {"moments_and_shares": "within VASP's atomic spheres", "nearest_atoms_of_the_replaced_atom_Å": {"Al": [2.59, 2.59, 2.59, 2.59]}, "by_charge": {"+1": {"is_settled": false, "no_atom_moved_in_this_functional": true, "nearest_atoms_Å": {"Al": [1.93, 1.93, 1.93, 3.54]}, "guest_off_its_site_Å": 0.55, "largest_move_of_a_host_atom_Å": 0.54, "the_cell's_moment_μB": 0, "highest_filled_orbital": {"eV": -0.15, "percent_on_the_guest": 0}, "lowest_empty_orbital": {"eV": 1.5, "percent_on_the_guest": 8}}, "0": {"is_settled": false, "nearest_atoms_Å": {"Al": [1.9, 1.91, 1.95, 3.19]}, "guest_off_its_site_Å": 0.66, "largest_move_of_a_host_atom_Å": 0.55, "percent_of_the_trapped_carrier_on_the_guest": 12}, "-1": {"is_settled": false, "nearest_atoms_Å": {"Al": [1.85, 1.85, 1.98, 3.1]}, "guest_off_its_site_Å": 0.85, "largest_move_of_a_host_atom_Å": 1.05, "the_cell's_moment_μB": 0, "highest_filled_orbital": {"eV": 0.36, "percent_on_the_guest": 12}, "lowest_empty_orbital": {"eV": 2.03, "percent_on_the_guest": 0}}}}, "HSE06": {"moments_and_shares": "Hirshfeld's and Voronoi's, in our DFT code", "nearest_atoms_of_the_replaced_atom_Å": {"Al": [2.58, 2.58, 2.58, 2.59]}, "by_charge": {"+1": {"nearest_atoms_Å": {"Al": [1.93, 1.93, 1.93], "As": [3.55]}, "guest_off_its_site_Å": 0.56, "largest_move_of_a_host_atom_Å": 0.54, "the_cell's_moment_μB": 0, "highest_filled_orbital": {"eV": -0.19, "percent_on_the_guest": 0}, "lowest_empty_orbital": {"eV": 1.85, "percent_on_the_guest": 6}}, "0": {"nearest_atoms_Å": {"Al": [1.91, 1.91, 1.91, 3.21]}, "guest_off_its_site_Å": 0.68, "largest_move_of_a_host_atom_Å": 0.54, "the_cell's_moment_μB": 1, "moment_on_the_guest_μB": 0.07, "highest_filled_orbital": {"eV": 0.89, "percent_on_the_guest": 10}, "lowest_empty_orbital": {"eV": 1.97, "percent_on_the_guest": 9}}, "-1": {"nearest_atoms_Å": {"Al": [1.84, 1.85, 1.98, 3.11]}, "guest_off_its_site_Å": 0.85, "largest_move_of_a_host_atom_Å": 1.07, "the_cell's_moment_μB": 0, "highest_filled_orbital": {"eV": 0.29, "percent_on_the_guest": 6}, "lowest_empty_orbital": {"eV": 2.32, "percent_on_the_guest": 0}}}}, "DD-RSH-CAM": {"moments_and_shares": "Hirshfeld's and Voronoi's, in our DFT code", "nearest_atoms_of_the_replaced_atom_Å": {"Al": [2.58, 2.58, 2.58, 2.58]}, "by_charge": {"+1": {"nearest_atoms_Å": {"Al": [1.91, 1.91, 1.92], "As": [3.55]}, "guest_off_its_site_Å": 0.56, "largest_move_of_a_host_atom_Å": 0.54, "the_cell's_moment_μB": 0, "highest_filled_orbital": {"eV": -0.18, "percent_on_the_guest": 0}, "lowest_empty_orbital": {"eV": 1.95, "percent_on_the_guest": 6}}, "0": {"nearest_atoms_Å": {"Al": [1.89, 1.89, 1.89, 3.21]}, "guest_off_its_site_Å": 0.68, "largest_move_of_a_host_atom_Å": 0.55, "the_cell's_moment_μB": 1, "moment_on_the_guest_μB": 0.07, "highest_filled_orbital": {"eV": 0.85, "percent_on_the_guest": 9}, "lowest_empty_orbital": {"eV": 2.05, "percent_on_the_guest": 9}}, "-1": {"nearest_atoms_Å": {"Al": [1.83, 1.83, 1.96, 3.11]}, "guest_off_its_site_Å": 0.85, "largest_move_of_a_host_atom_Å": 1.07, "the_cell's_moment_μB": 0, "highest_filled_orbital": {"eV": 0.28, "percent_on_the_guest": 6}, "lowest_empty_orbital": {"eV": 2.44, "percent_on_the_guest": 0}}}}}, "structure": {"host": {"relaxed_in": "r²SCAN", "relaxed_by": "our DFT code", "cell": {"a": 11.485}, "sites": [["Al", "16e", 0.13, 0.13, 0.13], ["Al", "16e", 0.6246, 0.6246, 0.6246], ["Sb", "4a", 0, 0, 0], ["As", "4b", 0.5, 0.5, 0.5], ["As", "24g", 0.5005, 0.25, 0.25]], "starting_structure": "an ordered model of a disordered alloy, made by putting other elements into a structure from the Materials Project or the Crystallography Open Database and relaxing it with the learned potential PET-OMat"}, "defect_in_r²SCAN": {"supercell_vectors_Å": [[0.0, 11.485, 0.0], [-11.485, 0.0, 0.0], [0.0, 0.0, 11.485]], "the_16_nearest_atoms_from_the_guest_by_charge_Å": {"+1, not settled": [["Al", -0.95, 1.39, -0.95], ["Al", 1.39, -0.95, -0.94], ["Al", -0.95, -0.95, 1.39], ["Al", 2.05, 2.05, 2.03], ["As", -2.51, -2.51, 0.27], ["As", -2.51, 0.28, -2.51], ["As", 0.28, -2.51, -2.51], ["As", -2.41, 0.31, 3.03], ["As", -2.41, 3.04, 0.31], ["As", 0.31, -2.41, 3.03], ["As", 0.3, 3.04, -2.41], ["As", 3.04, 0.3, -2.41], ["As", 3.04, -2.41, 0.31], ["Al", -4.02, -1.14, -1.14], ["Al", -1.14, -4.02, -1.14], ["Al", -1.14, -1.15, -4.02]], "0, not settled": [["Al", -0.86, 1.44, -0.89], ["Al", -0.87, -0.89, 1.44], ["Al", 1.49, -0.89, -0.89], ["Al", 1.87, 1.83, 1.82], ["As", -2.43, 0.34, -2.46], ["As", -2.43, -2.46, 0.32], ["As", 0.37, -2.45, -2.46], ["As", -2.34, 0.37, 3.09], ["As", -2.33, 3.1, 0.36], ["As", 0.4, -2.36, 3.09], ["As", 0.39, 3.1, -2.37], ["As", 3.14, -2.36, 0.36], ["As", 3.14, 0.36, -2.38], ["Al", -3.93, -1.08, -1.08], ["Al", -1.04, -1.07, -3.96], ["Al", -1.05, -3.96, -1.08]], "-1, not settled": [["Al", -0.73, 1.4, -0.96], ["Al", -0.72, -0.96, 1.41], ["Al", 1.85, -0.5, -0.48], ["Al", 2.32, 1.43, 1.47], ["As", -2.18, 0.26, -2.55], ["As", -2.18, -2.57, 0.28], ["As", 0.77, -2.36, -2.35], ["As", -2.09, 3.07, 0.32], ["As", -2.09, 0.31, 3.08], ["As", 0.69, -2.4, 3.01], ["As", 0.67, 3.02, -2.41], ["Al", -3.65, -1.16, -1.14], ["Al", -0.69, -1.15, -3.96], ["Al", -0.69, -3.97, -1.14], ["As", 3.47, 0.32, -2.41], ["As", 3.48, -2.42, 0.33]]}}}, "notes": {"on all the methods": ["Charges from +1 to −1 were calculated, in a supercell of 64 atoms whose images lie 11.5 Å apart. There, at one mean-value k-point, away from Γ, VASP relaxed 42 defect structures with PBEsol, and then, with r²SCAN, the best at each charge that the defect held. A relaxation stops, often at its first step in the second functional, once it is predicted to gain under 4 meV more in the first or 8 meV in the second (16 after its first step), and that gain is counted. One that runs out of steps may have up to 50 meV left. The size correction (after Kumagai and Oba) uses a static permittivity of 10.5. Of the structures in PBEsol, 28 began from random distortions, at charges of +1, 0 and −1. Where PBEsol left other forms near the best there, the lowest few were relaxed in r²SCAN too. Last, two in PBEsol began from the best structure of a nearby charge. That stage found no clearly lower state that is counted.", "Only the nearest neighbours are listed, so longer bonds may be left out.", "Every value leaves out spin–orbit coupling, which in r²SCAN narrows the host's gap by 0.13 eV (9%).", "The host was relaxed with its symmetry kept. On a coarser k-mesh that both codes took, VASP's gap with the supercell's PAW files differs from our DFT code's in HSE06 by +0.020 eV (+1.2%), and in DD-RSH-CAM by +0.085 eV (+4.8%). The conduction-band bottom is set by our DFT code's gap, so depths below it from VASP's cells would change by as much against VASP's own.", "DD-RSH-CAM's share of exact exchange comes from the electronic permittivity in r²SCAN, and wasn't made self-consistent. Fitted to the screening in the random-phase approximation on r²SCAN's bands, its inverse range is 1.18 Å⁻¹.", "The search can still miss a lower structure. In 91 settled defects of a random sample, twelve further random starting structures at each charge that they held lowered the least energy at some Fermi level by over 0.1 eV in 11, in r²SCAN's first supercell. The median of those falls was 0.4 eV (17% of the gap), and the largest 1.9 eV. Counting unstable charges too, 27 of 424 states fell by over 0.1 eV. This record's values include no such further random structures.", "To scale any error here, 0.1 eV is 6% of this crystal's gap in HSE06. The tests and other runs of ours that the methods' notes cite mostly used earlier builds of the programs."], "on r²SCAN": ["Aligned by the mean electrostatic potential, HSE06's valence-band top lies 0.25 eV below r²SCAN's, and its conduction-band bottom 0.03 eV above r²SCAN's, whose gap is 1.37 eV with the supercell's settings. Unless it is said below, a deep level stays put while those edges move, so its depth changes by that edge's shift.", "With r²SCAN, VASP also relaxed the states that are stable or nearly so in a larger supercell, of 128 atoms whose images lie 16.2 Å apart, and corrected them likewise. That changed their energies by +0.09 eV at +1, −0.01 eV at 0, −0.07 eV at 0 with the electron trapped and −0.12 eV at −1. In that cell they and the perfect crystal were last relaxed with four k-points in place of one, which by itself changed their energies by up to 0.01 eV, except that a state with a trapped or a widely spread carrier kept one, and takes that change from a state without it. The results include those changes, while the structures and the relaxation that follows a capture are the first cell's. Any other charge takes the change of the nearest one that was repeated without a trapped carrier. Counting from the valence-band top, the first cell alone gave (+1/0) at 1.23 eV; (0/−1) unsettled at 1.43 eV. Not all of that is settled. A still larger cell might move (+1/0) by up to as much again, either way.", "The charges' crossing (+1/−1) lies 1.23 eV above the valence-band top.", "At a charge of +1, it has 3 Al at 1.93 Å, where Sb had 4 Al at 2.59 Å (of which 1 Al is now 3.54 Å away), and lies 0.6 Å off the site. At a charge of −1, it has 3 Al at 1.85 to 1.98 Å, where Sb had 4 Al at 2.59 Å (of which 1 Al is now 3.10 Å away), and lies 0.8 Å off the site, and one Al atom has moved 1.0 Å towards the defect's site. At a charge of 0 the defect has the localised electron. 27% of its orbital is on one Al, with 12% on one O and 24% in all on three As nearby. The Al's 3 bonds to As, of 2.41 Å, lengthen by 0.06 Å. The Al moves 0.47 Å relative to those neighbours.", "These energies put the crystal 20 meV per atom above its competing phases of other formulas, which is within the functional's error, so it is taken as level with them, which narrows the chemical potentials' range or fixes them.", "The following capture's numbers are only for information, and aren't settled, since the energy of one of its two charges isn't. At a charge of 0 the defect can capture a hole from the valence-band top, which frees 1.07 eV. The atoms then move, by 2.8 amu^½ Å in mass-weighted distance, and give 0.44 eV to phonons, so the emission peaks at 0.63 eV. Of that relaxation, 0.03 eV is the correction for the cell's size, mostly for the ions' polarisation beyond it. The motion and its forces are only those within the cell. By the forces that set off that motion, the phonons' mean energy is 32 meV, and so the Huang–Rhys factor is 14. That makes the band 0.28 eV wide at half its height in the cold, and 0.38 eV at 300 K. The two states' parabolas cross 0.22 eV up, which is the classical barrier to capture without light. Any error in HSE06's gap passes into these energies.", "At a charge of 0 the electron is loosely trapped. In our tests such ones came out up to 1.1 eV deeper than in HSE06, so that charge's energy and levels aren't settled. That charge may be the lowest in mid-gap, so the energy there isn't settled.", "These numbers aren't settled, and are only for information. The charges that came out stable are +1, 0 and −1. With the Fermi level at the valence-band top, the formation energy came out at 2.53 eV at a charge of 0. A localised carrier's energy is from an orbital of the distorted cell without it, and moves with its band edge from r²SCAN to HSE06. Counted from the valence-band top, the runs put the level (+1/0) at 1.07 eV and the level (0/−1) at 1.39 eV. In mid-gap the formation energy came out at 2.29 eV.", "O₂ is taken as no richer than at 1000 K and 1 bar, and all else is at 0 K.", "The chemical potentials rest on energies at 0 K in r²SCAN, by our DFT code, of the elements, the host and any competing phases, each relaxed within its symmetry and searched for lower magnetic states in small cells. Those phases were picked from lists of known and predicted crystals by earlier calculations and learned potentials' estimates, so one may have been missed. Unmeasured cells that seem to be only the host with a little of the guest weren't counted."], "on HSE06": ["Our DFT code then relaxed the perfect cell and four of the defect's structures in HSE06, on the same lattice. The perfect cell's atoms moved by up to 0.01 Å, which gained 0.00 eV, and the defect's structures were given the same moves beforehand. The valence-band top and the gap of 1.66 eV are HSE06's by our DFT code for the crystal's own cell, whose atoms were relaxed likewise, but on a k-mesh and with its symmetry kept. That widened the gap by 0.01 eV.", "At each structure's end our DFT code searched for a lower electronic state, with the net spin free. The atoms were held in that search, so it can miss a state that is lower only once they have moved. For the states that count it found none more than 0.03 eV lower.", "With r²SCAN, VASP also relaxed the states that are stable or nearly so in a larger supercell, of 128 atoms whose images lie 16.2 Å apart, and corrected them likewise. That changed their energies by +0.09 eV at +1, −0.07 eV at 0 and −0.12 eV at −1. In that cell they and the perfect crystal were last relaxed with four k-points in place of one, which by itself changed their energies by up to 0.01 eV, except that a state with a trapped or a widely spread carrier kept one, and takes that change from a state without it. HSE06 wasn't run in that cell, and its energies at those charges are given the same changes. A still larger cell might move a level by up to as much again, either way. Any other charge takes the change of the nearest one that was repeated without a trapped carrier. Where its own electron is spread and not trapped, that state takes the change of the one without it.", "As the Fermi level rises through the gap, the defect's charge goes from +1 to 0, then −1. (+1/0) lies 1.13 eV above the valence-band top and 0.53 eV below the conduction-band bottom. (0/−1) lies 1.26 eV above the valence-band top and 0.41 eV below the conduction-band bottom.", "Counting from the valence-band top, the study from r²SCAN's energies, in HSE06's gap of 1.65 eV on r²SCAN's structure, has (+1/0) at 1.07 eV; (0/−1) unsettled at 1.39 eV. That study's energy at a charge of 0 isn't plain r²SCAN's, whose self-interaction tends to spread a carrier. The trapped electron's energy is taken from its orbital, as calculated in the same structure without that carrier. Not all of that study's levels are settled.", "At a charge of +1, it has 3 Al at 1.93 Å, where Sb had 4 Al at 2.58 Å (of which 1 Al is now 3.57 Å away), and lies 0.6 Å off the site. At a charge of 0, with one unpaired electron and 38% of the atoms' spin on one Al, it has 3 Al at 1.91 Å, where Sb had 4 Al at 2.58 Å (of which 1 Al is now 3.21 Å away), and lies 0.7 Å off the site. At a charge of −1, it has 3 Al at 1.84 to 1.98 Å, where Sb had 4 Al at 2.58 Å (of which 1 Al is now 3.11 Å away), and lies 0.9 Å off the site, and one Al atom has moved 1.1 Å towards the defect's site.", "The defect's own relaxation in HSE06 gained 0.01 eV at +1, 0.01 eV at 0 and 0.01 eV at −1. With self-interaction taken out, the study in r²SCAN traps an electron 0.59 eV from the conduction-band bottom, at a charge of 0. Methods can differ by half an eV or more on such a carrier, even on one structure.", "At a charge of 0 the defect can capture a hole from the valence-band top, which frees 1.13 eV. The atoms then move, by 2.8 amu^½ Å in mass-weighted distance, and give 0.47 eV to phonons, so the emission peaks at 0.66 eV. Of that relaxation, 0.03 eV is the correction for the cell's size, mostly for the ions' polarisation beyond it. The motion and its forces are only those within the cell. By the forces that set off that motion, the phonons' mean energy is 32 meV, and so the Huang–Rhys factor is 15. That makes the band 0.29 eV wide at half its height in the cold, and 0.39 eV at 300 K. The two states' parabolas cross 0.23 eV up, which is the classical barrier to capture without light. Any error in HSE06's gap passes into these energies. Stiff modes rule the phonons' mean energy, so the Huang–Rhys factor is a lower bound. This hybrid's light, as it's calculated here, wasn't checked against measurement. This capture's relaxation rests on one k-point in the first supercell, and has no usable check on more. ", "The charge 0 is stable by only 0.07 eV, which is within this method's error, so it may not be stable at all."], "on DD-RSH-CAM": ["Our DFT code then relaxed the perfect cell and four of the defect's structures in DD-RSH-CAM, on the same lattice. The perfect cell's atoms moved by up to 0.01 Å, which gained 0.00 eV, and the defect's structures were given the same moves beforehand. The valence-band top and the gap of 1.78 eV are DD-RSH-CAM's by our DFT code for the crystal's own cell, whose atoms were relaxed likewise, but on a k-mesh and with its symmetry kept. That hardly changed the gap. DD-RSH-CAM's share of exact exchange falls from 100% at short range to 12% at long range, which is the inverse of the crystal's electronic permittivity, and is half way between at 0.4 Å.", "At each structure's end our DFT code searched for a lower electronic state, with the net spin free. The atoms were held in that search, so it can miss a state that is lower only once they have moved. For the states that count it found none more than 0.03 eV lower.", "With r²SCAN, VASP also relaxed the states that are stable or nearly so in a larger supercell, of 128 atoms whose images lie 16.2 Å apart, and corrected them likewise. That changed their energies by +0.09 eV at +1, −0.07 eV at 0 and −0.12 eV at −1. In that cell they and the perfect crystal were last relaxed with four k-points in place of one, which by itself changed their energies by up to 0.01 eV, except that a state with a trapped or a widely spread carrier kept one, and takes that change from a state without it. DD-RSH-CAM wasn't run in that cell, and its energies at those charges are given the same changes. A still larger cell might move a level by up to as much again, either way. Any other charge takes the change of the nearest one that was repeated without a trapped carrier. Where its own electron is spread and not trapped, that state takes the change of the one without it.", "As the Fermi level rises through the gap, the defect's charge goes from +1 to 0, then −1. (+1/0) lies 1.15 eV above the valence-band top and 0.63 eV below the conduction-band bottom. (0/−1) lies 1.30 eV above the valence-band top and 0.48 eV below the conduction-band bottom.", "Counting from the valence-band top, the study from r²SCAN's energies, in HSE06's gap of 1.7 eV, has (+1/0) at 1.07 eV; (0/−1) unsettled at 1.39 eV. That puts (+1/0) 0.59 eV below HSE06's conduction-band bottom. That study's energy at a charge of 0 isn't plain r²SCAN's, whose self-interaction tends to spread a carrier. The trapped electron's energy is taken from its orbital, as calculated in the same structure without that carrier. Not all of that study's levels are settled.", "At a charge of +1, it has 3 Al at 1.92 Å, where Sb had 4 Al at 2.58 Å (of which 1 Al is now 3.57 Å away), and lies 0.6 Å off the site. At a charge of 0, with one unpaired electron and 37% of the atoms' spin on one Al, it has 3 Al at 1.89 Å, where Sb had 4 Al at 2.58 Å (of which 1 Al is now 3.21 Å away), and lies 0.7 Å off the site. At a charge of −1, it has 3 Al at 1.83 to 1.96 Å, where Sb had 4 Al at 2.58 Å (of which 1 Al is now 3.11 Å away), and lies 0.8 Å off the site, and one Al atom has moved 1.1 Å towards the defect's site.", "The defect's own relaxation in DD-RSH-CAM gained 0.01 eV at +1, 0.03 eV at 0 and 0.03 eV at −1. With self-interaction taken out, the study in r²SCAN traps an electron 0.59 eV from the conduction-band bottom, at a charge of 0. Methods can differ by half an eV or more on such a carrier, even on one structure.", "At a charge of 0 the defect can capture a hole from the valence-band top, which frees 1.15 eV. The atoms then move, by 2.8 amu^½ Å in mass-weighted distance, and give 0.46 eV to phonons, so the emission peaks at 0.69 eV. Of that relaxation, 0.03 eV is the correction for the cell's size, mostly for the ions' polarisation beyond it. The motion and its forces are only those within the cell. By the forces that set off that motion, the phonons' mean energy is 31 meV, and so the Huang–Rhys factor is 15. That makes the band 0.28 eV wide at half its height in the cold, and 0.38 eV at 300 K. The two states' parabolas cross 0.26 eV up, which is the classical barrier to capture without light. Any error in DD-RSH-CAM's gap passes into these energies. Stiff modes rule the phonons' mean energy, so the Huang–Rhys factor is a lower bound. This hybrid's light, as it's calculated here, wasn't checked against measurement. This capture's relaxation rests on one k-point in the first supercell, and has no usable check on more. ", "The charge 0 is stable by only 0.08 eV, which is within this method's error, so it may not be stable at all."]}, "run_times": ["HSE06 single point, with a search for lower states, in our DFT code, 2 runs (64 atoms): 194 to 947 s each on 8 vCPUs (Intel Xeon).", "HSE06 relaxation, with a search for lower states, in our DFT code, 5 runs (64 atoms): 316 to 693 s each on 8 vCPUs (AMD EPYC).", "HSE06 band edges of the host in our DFT code, 2 runs (16 atoms): 31 to 32 s each on 16 vCPUs (AMD EPYC).", "HSE06 relaxation of the host's own cell in our DFT code (16 atoms): 30 s on 8 vCPUs (AMD EPYC).", "DD-RSH-CAM single point, with a search for lower states, in our DFT code, 2 runs (64 atoms): 224 to 530 s each on 8 vCPUs (AMD EPYC).", "DD-RSH-CAM relaxation, with a search for lower states, in our DFT code, 5 runs (64 atoms): 452 to 1,559 s each on 8 vCPUs (AMD EPYC, Intel Xeon).", "DD-RSH-CAM band edges of the host in our DFT code (16 atoms): 56 s on 16 vCPUs (AMD EPYC).", "DD-RSH-CAM relaxation of the host's own cell in our DFT code (16 atoms): 45 s on 8 vCPUs (AMD EPYC).", "HSE06 single point of a reference in our DFT code, 2 runs (2 atoms): 10 to 36 s each on 8 vCPUs (AMD EPYC).", "r²SCAN single point, with a search for lower states, in our DFT code, 4 runs (64 atoms): 53 to 166 s each on 8 vCPUs (AMD EPYC, Intel Xeon).", "r²SCAN single point of a reference in our DFT code, 2 runs (2 atoms): 5 to 9 s each on 8 vCPUs (AMD EPYC)."]}